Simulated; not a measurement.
{"formula": "Sc2WO6", "space_group": "P4_2/mnm", "property": "surface energy and band edges", "of": {"face": "(1 1 0)", "termination": "O, with 2 O at 0.66 Å beneath it as cut"}, "method": {"name": "r²SCAN on a slab, with HSE06 for the band edges that are marked so", "program": "dft", "known_error": "In our tests on ten faces, ionisation energies were on average 0.4 eV off in HSE06 and 0.8 in r²SCAN, and up to 1.1 and 1.7 too low (MgO), and seven faces' affinities 0.3 and 0.4 eV off on average, and up to 0.9 and 1.2; the surface energy is untested."}, "notes": ["The cut isn't flat, but goes round some atoms.", "The cut breaks 12.7 Sc–O (2.09 to 2.11 Å) bonds per nm², for the two new faces together.", "The slab is bare and stoichiometric. A learned potential (PET-OMat) chose its cut and starting positions, from which r²SCAN relaxed it, with its middle held. A reconstruction may have been missed.", "The remaining notes are on the crystal's structure and ground state.", "The gap in r²SCAN is typically 20 to 30% too narrow, by our tests.", "With spin–orbit coupling a gap in r²SCAN is usually too narrow, so it needn't be nearer the real one than the gap without."], "caution": "Some of these results are doubtful; see the notes after them.", "values": {"surface_energy_J_per_m2": 0.96, "ionisation_energy_eV": 7.51, "electron_affinity_eV": 4.6, "ionisation_energy_hse06_eV": 8.25, "electron_affinity_hse06_eV": 4.3, "gap_at_face_eV": 2.91, "tensile_surface_stress_averaged_over_directions_N_per_m": 1.1, "outer_atoms_move_out_from_slab_middle_A": {"O": 0.09}}, "structure": {"cell": {"a": 4.755, "c": 9.333}, "sites": [["Sc", "4e", 0, 0, 0.3336], ["W", "2a", 0, 0, 0], ["O", "4f", 0.2875, 0.2875, 0], ["O", "8j", 0.3102, 0.3102, 0.347]], "relaxed_in": "r²SCAN", "starting_structure": "a calculated one from the Alexandria database", "slab": {"atoms": 108, "thickness_A": 20.2, "surface_cell": {"a": 6.72, "b": 9.33, "gamma": 90.0}}}, "ground_state": {"method": "r²SCAN", "program": "dft", "energy_above_hull_meV_per_atom": 9, "magnetic_order": "none"}, "notes_on_the_results": {"notes": ["The surface stress isn't converged with thickness: a thinner slab gives 1.3 N/m.", "The values leave out spin–orbit coupling, which takes the crystal's gap from 2.91 to 2.81 eV, and can move both band edges.", "Another cut of this face gives 1.04 J/m².", "The remaining notes are on the crystal's structure and ground state.", "The crystal lies 9 meV per atom above another structure of this formula, one built by analogy with a form of Sc₂TeO₆, in space group P321."]}, "run_times": {"this_property": ["The learned potential PET-OMat, first guess at the structure, which DFT may not use (18 atoms): 7 s on 4 vCPUs (AMD EPYC).", "The learned potential PET-OMat, screening and relaxations of candidate slabs, 3 runs (at most 128 atoms): from 54 s (1 face) to 8.2 min (13 faces) on 16 vCPUs (AMD EPYC), summing to 12 min.", "r²SCAN relaxation in a fixed cell, 8 runs (cell with vacuum): from 8 s (36 atoms, 16 k-points, 6 steps) to 64 s (90 atoms, 8 k-points, 7 steps) on 16 vCPUs, summing to 4.5 min.", "r²SCAN single point, 7 runs (cell with vacuum): from 10 s (54 atoms, 25 k-points) to 43 s (90 atoms, 15 k-points) on 16 vCPUs, summing to 2.7 min.", "r²SCAN single point, 8 runs: from 6 s (18 atoms, 75 k-points) to 40 s (72 atoms, 4 k-points, cell with vacuum) on 4 vCPUs (AMD EPYC), summing to 2.8 min.", "r²SCAN single point with band energies, 4 runs (cell with vacuum): from 18 s (54 atoms, 25 k-points, bands at 17 k-points) to 76 s (90 atoms, 15 k-points, bands at 18 k-points) on 16 vCPUs (AMD EPYC), summing to 3.5 min.", "r²SCAN single point with band energies (18 atoms, 75 k-points, bands at 1 k-point): 6 s on 4 vCPUs (AMD EPYC).", "HSE06 single point with band energies (18 atoms, 75 k-points, bands at 3 k-points): 21 s on 16 vCPUs (AMD EPYC).", "HSE06 single point, 4 runs (cell with vacuum): from 63 s (36 atoms, 9 k-points) to 19 min (72 atoms, 4 k-points) on 16 vCPUs (AMD EPYC), summing to 46 min.", "Together these used 19 vCPU-hours.", "These runs were for 4 cuts of its faces together."]}}